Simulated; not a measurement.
{"formula": "MgCdSi2As4", "space_group": "I-4", "property": "infrared spectrum", "method": {"name": "r²SCAN, from the harmonic vibrations at Γ and the Born charges", "program": "dft", "known_error": "In our tests of r²SCAN on 200 measured infrared and Raman lines of 41 crystals, half of the frequencies were within 1.6% and nine in ten within 7%, soft ones worst, but no intensity was compared with a measurement."}, "notes": ["By symmetry, the optical modes are 3A, seen in Raman spectra alone; and 6B + 6E, seen in both Raman and infrared spectra.", "The lines are at their harmonic, transverse frequencies. Stability away from Γ wasn't calculated. Only some are described one by one, mostly the strongest. Intensities are areas, averaged over directions and for a mole of the formula as it's written. A relative one has the largest as 100. Brackets give the direction of the field that is absorbed. Only the main shares of the kinetic energy are given. A line with no motion named may still stretch bonds.", "The remaining notes are on the crystal's structure and ground state.", "The gap in r²SCAN is typically 20 to 30% too narrow, by our tests."], "structure": {"cell": {"a": 5.912, "c": 10.823}, "sites": [["Mg", "2a", 0, 0, 0], ["Cd", "2c", 0, 0.5, 0.25], ["Si", "2b", 0, 0, 0.5], ["Si", "2d", 0, 0.5, 0.75], ["As", "8g", 0.2114, 0.2535, 0.6229]], "relaxed_in": "r²SCAN", "starting_structure": "a calculated one from the Open Quantum Materials Database"}, "values": {"infrared_active_lines": 12, "strongest_line_cm-1": 390, "its_intensity_km_per_mol": 925, "total_intensity_km_per_mol": 2181, "highest_polar_longitudinal_frequency_cm-1": 407, "lines": [{"frequency_cm-1": 65, "symmetry": "E (⊥ c)", "relative_intensity": 0, "raman_active": true, "kinetic_energy": "As 52%, Cd 36%"}, {"frequency_cm-1": 131, "symmetry": "E (⊥ c)", "relative_intensity": 2, "raman_active": true, "kinetic_energy": "As 70%, Si 16%"}, {"frequency_cm-1": 182, "symmetry": "E (⊥ c)", "relative_intensity": 15, "raman_active": true, "kinetic_energy": "As 63%, Cd 32%"}, {"frequency_cm-1": 204, "symmetry": "B (∥ c)", "relative_intensity": 10, "raman_active": true, "kinetic_energy": "As 79%, Cd 17%"}, {"frequency_cm-1": 280, "symmetry": "B (∥ c)", "relative_intensity": 11, "raman_active": true, "kinetic_energy": "Mg 61%, As 38%"}, {"frequency_cm-1": 288, "symmetry": "E (⊥ c)", "relative_intensity": 37, "raman_active": true, "kinetic_energy": "Mg 80%, As 18%"}, {"frequency_cm-1": 365, "symmetry": "B (∥ c)", "relative_intensity": 50, "raman_active": true, "kinetic_energy": "Si 72%, As 27%", "motion": "stretches Si–As"}, {"frequency_cm-1": 371, "symmetry": "E (⊥ c)", "relative_intensity": 8, "raman_active": true, "kinetic_energy": "Si 82%, As 18%", "motion": "stretches Si–As"}, {"frequency_cm-1": 390, "symmetry": "E (⊥ c)", "relative_intensity": 100, "raman_active": true, "kinetic_energy": "Si 80%, As 19%", "motion": "stretches Si–As"}], "all_absorbing_lines_cm-1": [65, 82, 130, 131, 182, 204, 280, 288, 365, 371, 386, 390], "their_relative_intensities": [1, 0, 0, 2, 15, 10, 11, 37, 50, 8, 1, 100]}, "ground_state": {"method": "r²SCAN", "program": "dft", "energy_above_hull_meV_per_atom": 0, "magnetic_order": "none"}, "notes_on_the_results": {"notes": ["The Born charges, as means over directions and each element's atoms, are 1.96 for Mg, 2.10 for Cd, 2.08 for Si and −2.06 for As."]}, "run_times": {"this_property": ["r²SCAN DFPT Γ-point phonons, permittivity and Born charges with their ground state (8 atoms, 75 k-points, 672-point k-mesh for the field's response in a reduced basis): 9.8 min on 16 vCPUs (AMD EPYC)."]}}